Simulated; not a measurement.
{"material": "amorphous SiO₂/largely crystalline HfO₂ with an oxide layer of 75% Tm and 25% Po", "family": "dipole layers between amorphous silica and largely crystalline hafnia", "design": {"dopant": "Po", "codopant": "Tm", "share": 75}, "added_cations_1e14_per_cm2": {"Po": 1.81, "Tm": 5.44}, "method": "Learned potentials made this structure. NEP89 quenched the two films, and PET-MAD relaxed them, and then, with every mass set to 25 u, melted the middle of the stack at 5000 K, held it at 3200 K for 4.5 ps, cooled it to 1400 K in 9 ps and then to 100 K, and relaxed it. r²SCAN in our DFT code at 500 eV (PAW, Γ point, dipole correction) then relaxed it for up to 12 steps, towards 0.12 eV/Å. Atoms tagged 0 stayed where the potentials put them, and those tagged 2 moved as one body. The undoped stacks' and crystalline oxides' values were calculated beforehand in our DFT code, with the same PAW files. A threshold shift is the vacuum step of a blank, which is the same stack with a layer of HfO₂, less this stack's. The learned potential is poor for open 4f shells, so it melted Lu in place of Tm, and only the DFT relaxation tells the two apart. There Tm is trivalent, with its 4f electrons held in the core, so their levels are left out of the gap.", "check_against_measurements": "This method missed its check: for six elements, differences between mean shifts were 0.32 V off, where 0.25 was allowed and predicting no change gives 0.44. That supports a large change's direction, and not its size. The other quantities are unchecked. No measured shift was compared for Po. No measured shift was compared for Tm.", "limits": "There is no silicon channel, gate metal or fixed charge, and the layer was put at the interface by hand. The potentials have no explicit long-range electrostatics. PET-MAD's energies favour large dipoles more than r²SCAN's do, so it probably exaggerates differences between layers. The slab's free faces can set its gap. The melt's height is fixed by an assumed volume for each oxide, which the added thickness mostly repeats.", "note": "This is one small glass. Its step scatters from glass to glass by 0.6 to 1.2 V, depending on the layer, so only the mean of many is a prediction. A state's shares are as our DFT code divides it among the atoms, and another division would give other shares.", "caution": "Some of these results are doubtful; see the notes after them.", "zero_of_the_shifts": "The blank only adds HfO₂ to HfO₂, which should shift nothing, yet its vacuum step lies 0.26 ± 0.05 V from that of the stack with no layer, for an unknown cause. So the zero of these shifts is unsure by about that much, and those from the blank were mostly more negative than the measured ones.", "threshold_shift_of_all_cells_V": {"mean": -0.529, "standard_error": 0.073, "cells": 125, "mean_from_the_stack_with_no_layer": -0.262}, "r2SCAN": {"vacuum_step_hafnia_less_silica_eV": -1.414, "slab_gap_eV": 3.855, "highest_filled_state_shares": {"O": 0.95, "Si": 0.01, "Hf": 0.03, "Tm": 0.01, "Po": 0.0}, "lowest_empty_state_shares": {"O": 0.47, "Si": 0.01, "Hf": 0.12, "Tm": 0.02, "Po": 0.38}, "threshold_shift_V": -0.014, "largest_force_left_eV_per_angstrom": 0.142, "dopants": {"Po": {"effective_coordination_number": 4.28, "oxygen_bond_angstrom": 2.126, "share_of_its_oxygens_on_Si": 0.11, "share_of_its_oxygens_on_Hf": 0.78}, "Tm": {"effective_coordination_number": 5.48, "oxygen_bond_angstrom": 2.225, "share_of_its_oxygens_on_Si": 0.38, "share_of_its_oxygens_on_Hf": 0.69}}, "Si_O_Si_bridges": 43, "oxygens_on_one_Si": 10, "O_O_bonds": 0}, "structure_from_the_learned_potentials": {"cell_angstrom": [10.5, 10.5, 29.0], "elements": "O Si Si Si O O O Si O O O Si Si O Si O Si Si Si O Si O O Si O O O Si Si O O O O O Si O O Si O O Si O O O O Si O O Si O O O O Si O Si O O O Si Si O O Si O O O O O O O O O O O O O O O Hf O O O Hf O O O Hf O O Hf O Hf O O O O Hf O O O Hf O O Hf O O Hf Hf Hf O O O Hf O Hf O O O O O Hf Hf Hf Hf O O O Hf Hf O O Hf O O O Hf Hf Hf O Hf O O O O O Tm O O O O O Tm Tm Po O O Tm O O Po Tm Tm O O", "tags": "001111000001101110010001101001100011101001111100110101001111100011011110122121111112121212212111211222211221211221212212121221111222122211212221111111111111111111111", "positions_angstrom": [[3.377, 3.662, 5.84], [4.443, 4.417, 6.824], [7.348, 6.821, 8.834], [3.358, 2.742, 12.628], [6.427, 1.609, 12.299], [3.018, 7.312, 11.549], [4.053, 10.207, 8.289], [3.452, 9.07, 7.286], [10.32, 10.194, 5.654], [0.429, 7.787, 6.937], [9.6, 4.135, 7.152], [7.208, 7.601, 11.663], [5.105, 0.135, 9.408], [0.727, 4.237, 5.196], [5.572, 4.639, 13.572], [5.018, 1.728, 9.235], [1.546, 8.034, 11.251], [1.226, 7.245, 8.286], [0.24, 4.218, 8.27], [3.476, 3.045, 10.996], [5.361, 7.169, 6.768], [0.87, 9.965, 8.109], [9.397, 2.346, 5.163], [9.871, 7.692, 13.24], [0.32, 1.532, 10.03], [4.699, 8.564, 6.382], [6.595, 10.158, 8.946], [9.644, 3.925, 5.565], [10.428, 0.563, 8.784], [1.608, 9.534, 11.779], [9.131, 10.411, 9.428], [4.219, 6.012, 6.701], [7.773, 5.666, 7.796], [6.551, 6.678, 5.776], [0.522, 3.06, 13.626], [5.896, 3.725, 10.462], [10.193, 3.966, 9.743], [0.819, 9.331, 6.609], [8.593, 10.237, 16.118], [2.749, 7.837, 8.124], [1.814, 3.294, 6.043], [8.334, 8.1, 8.72], [10.479, 4.151, 18.029], [7.24, 6.51, 10.442], [6.267, 5.016, 14.953], [4.182, 7.365, 12.696], [6.019, 4.172, 6.432], [0.948, 5.666, 8.382], [7.901, 9.447, 9.524], [7.705, 9.039, 11.099], [9.992, 1.498, 7.53], [0.367, 7.245, 12.082], [1.41, 1.772, 5.633], [4.556, 3.166, 9.732], [2.364, 9.515, 6.158], [7.235, 5.285, 6.286], [4.559, 5.842, 13.105], [2.041, 3.461, 13.252], [0.927, 7.823, 9.764], [9.872, 2.703, 10.685], [6.876, 2.986, 11.556], [4.112, 3.984, 8.349], [5.928, 7.349, 8.296], [10.37, 1.303, 5.949], [6.946, 4.245, 12.671], [10.274, 2.896, 12.214], [1.483, 3.366, 7.641], [10.224, 4.087, 14.583], [6.705, 9.834, 14.255], [8.258, 2.608, 10.767], [5.707, 7.891, 12.23], [8.346, 4.826, 5.17], [0.442, 1.612, 14.426], [3.37, 5.363, 22.02], [10.369, 0.112, 22.016], [8.605, 9.228, 19.794], [6.869, 7.89, 21.829], [6.522, 4.31, 18.707], [5.107, 1.839, 20.068], [3.444, 8.055, 19.728], [5.113, 6.833, 20.258], [8.688, 1.398, 20.1], [1.731, 6.899, 16.524], [10.37, 3.889, 23.405], [1.651, 6.763, 20.039], [8.618, 2.595, 23.777], [8.699, 3.933, 19.876], [1.619, 1.226, 22.299], [5.247, 7.307, 15.906], [5.118, 7.848, 23.785], [3.37, 3.887, 23.402], [1.54, 1.428, 20.135], [5.121, 1.224, 22.299], [10.328, 1.465, 18.021], [10.115, 6.802, 18.064], [6.996, 1.411, 18.132], [3.368, 2.636, 21.816], [8.593, 0.109, 18.291], [3.028, 9.273, 18.008], [1.623, 5.035, 23.836], [3.369, 0.109, 22.013], [8.619, 6.481, 22.316], [1.619, 2.595, 23.77], [5.081, 9.324, 19.768], [8.561, 5.388, 18.477], [8.62, 10.292, 23.833], [10.37, 5.365, 22.024], [6.756, 8.049, 19.705], [10.368, 9.144, 23.412], [0.053, 7.942, 16.217], [1.609, 9.261, 15.582], [5.119, 2.594, 23.771], [10.362, 2.64, 21.818], [6.722, 8.69, 16.015], [5.12, 5.034, 23.835], [10.326, 8.069, 19.704], [10.36, 7.892, 21.83], [8.617, 7.849, 23.791], [8.324, 7.479, 15.87], [6.868, 2.638, 21.817], [3.634, 4.264, 18.34], [8.619, 1.228, 22.302], [7.0, 2.663, 19.704], [5.122, 6.476, 22.313], [6.871, 3.887, 23.404], [8.588, 6.721, 20.174], [3.802, 6.903, 17.995], [10.437, 9.342, 17.939], [1.544, 0.111, 18.523], [3.37, 9.143, 23.408], [6.871, 5.363, 22.021], [1.621, 10.29, 23.83], [10.43, 2.856, 19.673], [5.118, 10.29, 23.831], [1.617, 7.848, 23.783], [8.621, 5.036, 23.837], [3.415, 8.291, 16.192], [3.239, 2.771, 19.642], [6.87, 9.142, 23.411], [1.615, 3.946, 19.94], [1.62, 6.478, 22.313], [6.87, 0.11, 22.016], [3.367, 7.888, 21.828], [6.922, 9.322, 17.944], [4.838, 9.81, 16.248], [10.265, 6.78, 14.517], [5.044, 0.238, 18.15], [4.752, 10.092, 10.846], [8.011, 2.258, 15.245], [8.418, 4.64, 16.634], [1.533, 9.282, 20.012], [8.288, 7.184, 12.856], [1.723, 5.497, 18.299], [5.116, 10.45, 12.794], [5.273, 5.462, 17.359], [3.742, 8.488, 13.823], [3.302, 1.154, 13.052], [1.572, 10.297, 13.694], [4.611, 3.345, 13.474], [3.14, 1.402, 18.154], [8.389, 0.588, 14.228], [9.707, 2.954, 16.325], [8.375, 5.525, 14.764], [6.852, 6.708, 18.119], [10.002, 9.23, 13.731]]}, "structure_after_r2SCAN": {"cell_angstrom": [10.5, 10.5, 29.0], "elements": "O Si Si Si O O O Si O O O Si Si O Si O Si Si Si O Si O O Si O O O Si Si O O O O O Si O O Si O O Si O O O O Si O O Si O O O O Si O Si O O O Si Si O O Si O O O O O O O O O O O O O O O Hf O O O Hf O O O Hf O O Hf O Hf O O O O Hf O O O Hf O O Hf O O Hf Hf Hf O O O Hf O Hf O O O O O Hf Hf Hf Hf O O O Hf Hf O O Hf O O O Hf Hf Hf O Hf O O O O O Tm O O O O O Tm Tm Po O O Tm O O Po Tm Tm O O", "tags": "001111000001101110010001101001100011101001111100110101001111100011011110122121111112121212212111211222211221211221212212121221111222122211212221111111111111111111111", "positions_angstrom": [[3.377, 3.662, 5.84], [4.443, 4.417, 6.824], [7.349, 6.82, 8.82], [3.359, 2.635, 12.519], [6.428, 1.61, 12.12], [3.085, 7.308, 11.369], [4.053, 10.207, 8.289], [3.452, 9.07, 7.286], [10.32, 10.194, 5.654], [0.429, 7.787, 6.937], [9.6, 4.135, 7.152], [7.24, 7.579, 11.637], [5.142, 0.124, 9.373], [0.727, 4.237, 5.196], [5.533, 4.58, 13.457], [5.109, 1.722, 9.199], [1.574, 7.974, 11.174], [1.226, 7.245, 8.286], [0.24, 4.218, 8.27], [3.46, 2.944, 10.906], [5.361, 7.169, 6.768], [0.87, 9.965, 8.109], [9.397, 2.346, 5.163], [10.007, 7.383, 13.17], [0.333, 1.547, 10.012], [4.699, 8.564, 6.382], [6.622, 10.138, 8.893], [9.644, 3.925, 5.565], [10.428, 0.563, 8.784], [1.548, 9.451, 11.747], [9.147, 10.41, 9.463], [4.219, 6.012, 6.701], [7.773, 5.666, 7.796], [6.551, 6.678, 5.776], [0.521, 2.875, 13.536], [5.858, 3.778, 10.426], [10.224, 3.992, 9.756], [0.819, 9.331, 6.609], [8.86, 10.18, 15.846], [2.749, 7.837, 8.124], [1.814, 3.294, 6.043], [8.347, 8.09, 8.712], [10.506, 3.947, 17.714], [7.238, 6.496, 10.42], [6.193, 4.887, 14.872], [4.18, 7.308, 12.573], [6.019, 4.172, 6.432], [0.948, 5.666, 8.382], [7.917, 9.44, 9.504], [7.696, 9.033, 11.082], [9.992, 1.498, 7.53], [0.51, 7.033, 11.995], [1.41, 1.772, 5.633], [4.565, 3.137, 9.684], [2.364, 9.515, 6.158], [7.235, 5.285, 6.286], [4.525, 5.782, 12.991], [2.016, 3.31, 13.13], [0.872, 7.853, 9.727], [9.848, 2.704, 10.63], [6.88, 3.001, 11.445], [4.112, 3.984, 8.349], [5.928, 7.349, 8.296], [10.37, 1.303, 5.949], [6.958, 4.235, 12.604], [10.154, 2.851, 12.185], [1.483, 3.366, 7.641], [10.248, 3.808, 14.581], [6.958, 9.658, 13.962], [8.235, 2.646, 10.613], [5.737, 7.835, 12.239], [8.346, 4.826, 5.17], [0.482, 1.362, 14.188], [3.484, 5.155, 21.686], [10.483, -0.096, 21.683], [8.697, 9.015, 19.546], [6.982, 7.682, 21.496], [6.549, 4.181, 18.548], [5.221, 1.627, 19.686], [3.574, 7.874, 19.417], [5.221, 6.608, 19.9], [8.792, 1.181, 19.801], [1.81, 6.918, 16.136], [10.484, 3.681, 23.072], [1.742, 6.554, 19.724], [8.732, 2.387, 23.443], [8.814, 3.713, 19.579], [1.733, 1.018, 21.966], [5.335, 7.227, 15.699], [5.232, 7.64, 23.451], [3.484, 3.68, 23.068], [1.676, 1.22, 19.764], [5.235, 1.017, 21.966], [10.438, 1.251, 17.729], [10.235, 6.591, 17.739], [7.242, 1.349, 17.74], [3.482, 2.428, 21.482], [8.728, -0.086, 18.071], [3.368, 9.171, 17.778], [1.737, 4.827, 23.502], [3.483, -0.098, 21.68], [8.733, 6.273, 21.983], [1.732, 2.387, 23.436], [5.242, 9.134, 19.495], [8.69, 5.202, 18.22], [8.734, 10.084, 23.5], [10.484, 5.157, 21.69], [6.878, 7.883, 19.4], [10.482, 8.937, 23.078], [0.065, 7.888, 15.935], [1.734, 9.482, 15.776], [5.233, 2.386, 23.438], [10.476, 2.432, 21.485], [6.802, 8.569, 15.729], [5.234, 4.826, 23.501], [10.453, 7.858, 19.391], [10.474, 7.684, 21.497], [8.73, 7.641, 23.458], [8.394, 7.348, 15.611], [6.982, 2.43, 21.483], [3.712, 4.067, 17.973], [8.733, 1.02, 21.968], [7.111, 2.499, 19.387], [5.235, 6.269, 21.979], [6.985, 3.679, 23.071], [8.731, 6.505, 19.873], [3.782, 6.7, 17.698], [10.437, 9.132, 17.687], [1.694, -0.117, 18.017], [3.483, 8.935, 23.075], [6.985, 5.155, 21.688], [1.734, 10.082, 23.497], [10.568, 2.64, 19.358], [5.232, 10.082, 23.498], [1.73, 7.641, 23.45], [8.735, 4.828, 23.504], [3.521, 8.166, 15.99], [3.336, 2.57, 19.282], [6.983, 8.935, 23.077], [1.718, 3.767, 19.578], [1.733, 6.27, 21.98], [6.984, -0.098, 21.683], [3.481, 7.68, 21.494], [7.033, 9.221, 17.639], [4.985, 9.765, 15.851], [10.29, 6.373, 14.378], [5.173, 0.099, 17.839], [4.805, 10.053, 10.808], [8.034, 2.047, 14.695], [8.296, 4.371, 16.438], [1.663, 9.069, 19.554], [8.39, 7.116, 12.737], [1.797, 5.312, 17.947], [5.279, 10.455, 12.733], [5.39, 5.311, 17.163], [3.612, 8.371, 13.712], [3.376, 1.059, 12.962], [1.798, 10.144, 13.678], [4.595, 3.28, 13.349], [3.239, 1.254, 17.76], [8.654, 0.354, 13.933], [9.502, 2.623, 16.176], [8.389, 5.262, 14.575], [7.013, 6.563, 17.838], [10.331, 8.82, 13.897]]}, "notes_on_the_results": {"known_limit": "Where our DFT code holds a lanthanide's 4f shell in the core, it uses pslibrary's PAW files with an added f projector. That projector was set by agreement with VASP, so a repeat in VASP isn't wholly independent. "}, "run_times": ["melt and quench of 2 cells with the learned potential PET-MAD, 64 runs (165 atoms): 2,279 to 7,648 s each on 4 vCPUs (AMD EPYC, Intel Xeon).", "r²SCAN relaxation in our DFT code, 127 runs (165 atoms): 363 to 1,879 s each on 16 vCPUs (AMD EPYC, Intel Xeon).", "HSE06 single point in our DFT code, 4 runs (165 atoms): 775 to 1,304 s each on 16 vCPUs (AMD EPYC, Intel Xeon)."]}